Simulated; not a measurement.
{"formula": "RbNaCd2Sb2", "space_group": "P-3m1", "property": "Mössbauer parameters", "of": {"nucleus": "121Sb"}, "method": {"name": "r²SCAN+rVV10", "program": "dft", "known_error": "In our tests its isomer shifts missed 16 measured ones by 0.5 mm/s on average, and its quadrupole couplings missed 83 measured ones of various elements, three of them Sb's, by 10% in the median."}, "notes": ["The parameters are for atoms at rest. Velocities are for the γ ray of 37.13 keV. The coupling is eQVzz, for the ground level's tabulated quadrupole moment Q of −543 mb (Stone, IAEA, INDC(NDS)-0833, 2021).", "The isomer shift is against InSb, from the density at the nucleus by a straight line that is fitted to the measured shifts of 16 sites. In our tests that line put InSb itself at +0.47 mm/s, and not at zero. How well it ranks similar crystals hasn't been tested.", "Spin–orbit coupling is left out, which can move the gradients at and beside Sb. In our tests it moved some heavy elements' by next to nothing, and Bi's in Bi₂Se₃ by over half."], "caution": "The crystal's structure or ground state is in some doubt; see the notes after the results.", "values": {"sites": {"Sb": {"isomer_shift_mm_per_s": 0.57, "quadrupole_coupling_mm_per_s": 6.09, "Vzz_1e21_V_per_m2": -13.9, "asymmetry": 0, "Vzz_axis": "along c"}}}, "structure": {"cell": {"a": 4.839, "c": 9.008}, "sites": [["Rb", "1a", 0, 0, 0], ["Na", "1b", 0, 0, 0.5], ["Cd", "2d", "1/3", "2/3", 0.3437], ["Sb", "2d", "1/3", "2/3", 0.7212]], "relaxed_in": "r²SCAN+rVV10", "starting_structure": "a calculated one from the Alexandria database"}, "ground_state": {"method": "r²SCAN+rVV10", "program": "dft", "energy_above_hull_meV_per_atom": 18, "magnetic_order": "none"}, "notes_on_the_results": {"notes": ["By Löwdin's projections, Sb's valence shell holds 1.80 s and 4.60 p electrons, of which the p orbital along the axis of Vzz holds 1.64 electrons, and the two across it 1.48 each on average. These counts move charge from anions to cations, so they compare only between sites with like neighbours, and to about 0.03 electron. In our tests an imbalance of under 0.2 electron followed the gradient poorly. In a few test crystals an s electron was worth about −19 mm/s of shift, and a p electron +1.", "The remaining notes are on the crystal's structure and ground state.", "In r²SCAN+rVV10, a gap as narrow as this crystal's is often half the real one, or less."]}, "run_times": {"this_property": ["r²SCAN+rVV10 single point with electric field gradients, 2 runs (6 atoms): 10 s (1,183 k-points) and 24 s (2,601 k-points) on 16 vCPUs (Intel Xeon).", "r²SCAN+rVV10 single point (6 atoms, 576 k-points): 31 s on 4 vCPUs (AMD EPYC).", "Together these used 11 vCPU-minutes."]}}